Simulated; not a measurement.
{"formula": "PbO", "space_group": "Fmm2", "property": "band gap", "method": {"name": "HSE06, without phonons or spin–orbit coupling, but for the values that name the coupling", "program": "dft", "known_error": "In our tests on 150 semiconductors to which it gave 1 to 4 eV, HSE06 missed the measured gap by 0.3 eV on average, and was up to about 1 eV too narrow in ionic ones."}, "notes": ["HSE06's band edges were sought on its k-mesh, at points where the ground state's bands lie at or near their edges, and where its own levels pointed to a narrower gap. So a place that symmetry doesn't fix is usually taken from those bands, and is only rough.", "The change that spin–orbit coupling makes to the gap is from HSE06 made self-consistent with it.", "In our tests on 16 gaps under 4 eV, HSE06 with the coupling was 0.2 eV narrower than measured on average, and it can be 1 eV narrower in an ionic crystal.", "Coordinates of k are in the reciprocal axes of the conventional cell."], "caution": "The crystal's structure or ground state is in some doubt; see the notes after the results.", "values": {"band_gap_eV": 2.71, "gap_type": "indirect", "valence_top_at": "Γ", "conduction_bottom_at": "near k = (0.44, 0, 0.44)", "least_direct_gap_eV": 2.98, "least_direct_gap_at": "near k = (0.5, 0, 0.44)", "band_gap_with_spin_orbit_eV": 2.57, "least_direct_gap_with_spin_orbit_eV": 2.83}, "measured": ["Measured on PbO (α-PbO litharge, tetragonal, P4/nmm): band gap 1.92 eV.", "Measured on PbO (P4/nmm): band gap 1.94 eV (an indirect gap, at 300 K, by optical absorption, on a single crystal).", "Measured on PbO (phase not stated): band gap 2.8 eV.", "Measured on PbO (P4/nmm): smallest direct gap 2.84 eV (300 K, optical absorption)."], "structure": {"cell": {"a": 4.869, "b": 13.786, "c": 5.052}, "sites": [["Pb", "8c", 0, 0.1493, 0], ["O", "8c", 0, 0.1909, 0.447]], "relaxed_in": "r²SCAN+rVV10", "starting_structure": "a calculated one from the Open Quantum Materials Database"}, "ground_state": {"method": "r²SCAN+rVV10", "program": "dft", "energy_above_hull_meV_per_atom": 69, "band_gap_eV": 2.12, "band_gap_with_spin_orbit_eV": 1.99, "magnetic_order": "none"}, "notes_on_the_results": {"notes": ["The remaining notes are on the crystal's structure and ground state.", "The crystal lies 69 meV per atom above another structure of this formula, a measured one (COD 9012701) in space group P4/nmm."]}, "run_times": {"this_property": ["HSE06 single point with band energies, 2 runs (4 atoms): 7 s (75 k-points, bands at 3 k-points) and 10 s (135 k-points, bands at 5 k-points) on 16 vCPUs (AMD EPYC).", "HSE06+SOC single point with band energies (4 atoms, 75 k-points, bands at 3 k-points): 29 s on 16 vCPUs (AMD EPYC).", "Together these used 12 vCPU-minutes."]}}